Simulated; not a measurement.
{"formula": "RuP4", "space_group": "P2_1/c", "property": "Seebeck coefficient against doping and temperature", "of": {"carriers": "holes"}, "method": {"name": "Boltzmann equation at a constant relaxation time, on HSE06's bands with spin–orbit coupling, as our own script fitted them to its levels and r²SCAN's", "program": "The DFT code and BoltzTraP2 26.3.1", "known_error": "In our tests on 16 doped crystals with gaps under 1 eV in r²SCAN, it missed 66 measured coefficients by 20 μV/K in the median, and nine in ten by under 70."}, "notes": ["BoltzTraP2 interpolated the bands from 602 k-points that symmetry leaves distinct, and misses further points near the edges by about 1 meV.", "Each mass is that of one parabolic band with as many holes and the same conductivity or Seebeck coefficient.", "The values without an axis are for grains of all orientations side by side. In so low a symmetry the axes are the conductivity's principal ones, which are found anew at each doping and temperature.", "While one sign of carrier conducts, the coefficient depends on how the relaxation time changes with energy, and not on its length. The second set of values has scattering in proportion to the density of states, which in doped crystals missed measurements by more, nearly always falling short, and sometimes had the wrong sign.", "The highest power factor is sought among the dopings of 10¹⁷ to 10²¹ per cm³ that give the coefficient the carriers' own sign, and leave the Fermi level within 0.5 eV of the gap.", "Doping only moves the Fermi level in the static crystal's bands, which is crude at 10²¹ per cm³. Phonon drag and polarons are left out, and whether the crystal can be so doped or so heated isn't calculated."], "caution": "The crystal's structure or ground state is in some doubt; see the notes after the results.", "structure": {"cell": {"a": 4.703, "b": 4.691, "c": 7.122, "beta": 99.49}, "sites": [["Ru", "2a", 0, 0, 0], ["P", "4e", 0.2151, 0.1911, 0.7485], ["P", "4e", 0.3797, 0.6493, 0.0888]], "relaxed_in": "r²SCAN", "starting_structure": "a calculated one from the Materials Project"}, "values": {"net_doping_per_cm3": [1e+18, 1e+19, 1e+20, 1e+21], "seebeck_coefficient_microvolt_per_K": {"300 K": [583, 386, 198, 68], "600 K": [680, 482, 288, 118], "900 K": [730, 534, 337, 152]}, "seebeck_coefficient_with_scattering_by_density_of_states_microvolt_per_K": {"300 K": [514, 319, 142, 32], "600 K": [613, 415, 223, 71], "900 K": [669, 472, 277, 105]}, "seebeck_coefficient_by_axis_microvolt_per_K": {"best conducting": {"300 K": [586, 388, 200, 70], "600 K": [684, 486, 291, 119], "900 K": [734, 536, 339, 153]}, "second": {"300 K": [577, 380, 194, 65], "600 K": [676, 478, 284, 115], "900 K": [726, 531, 334, 151]}, "third": {"300 K": [584, 386, 198, 66], "600 K": [679, 481, 286, 116], "900 K": [729, 532, 336, 151]}}, "conductivity_over_relaxation_time_1e18_per_ohm_m_s": {"300 K": [0.051, 0.51, 5.1, 44], "600 K": [0.047, 0.46, 4.6, 41], "900 K": [0.042, 0.41, 4.1, 37]}, "conductivity_over_relaxation_time_by_axis_1e18_per_ohm_m_s": {"best conducting": {"300 K": [0.072, 0.72, 7.2, 65], "600 K": [0.068, 0.68, 6.7, 61], "900 K": [0.061, 0.61, 6.1, 55]}, "second": {"300 K": [0.044, 0.44, 4.3, 35], "600 K": [0.039, 0.39, 3.8, 33], "900 K": [0.034, 0.34, 3.3, 30]}, "third": {"300 K": [0.036, 0.36, 3.6, 31], "600 K": [0.033, 0.33, 3.3, 29], "900 K": [0.029, 0.29, 2.9, 26]}}, "undoped_seebeck_coefficient_microvolt_per_K": {"900 K": 194}, "undoped_seebeck_coefficient_with_scattering_by_density_of_states_microvolt_per_K": {"900 K": 379}, "undoped_seebeck_coefficient_by_axis_microvolt_per_K": {"best conducting": {"900 K": 369}, "second": {"900 K": -109}, "third": {"900 K": 352}}, "undoped_conductivity_over_relaxation_time_1e18_per_ohm_m_s": {"900 K": 0.0023}, "undoped_conductivity_over_relaxation_time_by_axis_1e18_per_ohm_m_s": {"best conducting": {"900 K": 0.0028}, "second": {"900 K": 0.0025}, "third": {"900 K": 0.0015}}, "undoped_carriers_of_each_sign_per_cm3": {"900 K": 3.3e+16}, "fermi_level_below_the_valence_band_top_eV": {"300 K": [-0.1, -0.04, 0.03, 0.16], "600 K": [-0.27, -0.15, -0.03, 0.15], "900 K": [-0.47, -0.29, -0.1, 0.12]}, "conductivity_mass_in_electron_masses": {"300 K": [0.55, 0.55, 0.56, 0.64], "600 K": [0.61, 0.61, 0.61, 0.69], "900 K": [0.68, 0.68, 0.69, 0.76]}, "seebeck_mass_in_electron_masses": {"300 K": [2.0, 2.0, 2.0, 2.3], "600 K": [2.1, 2.1, 2.1, 2.2], "900 K": [2.1, 2.1, 2.1, 2.1]}, "highest_power_factor_over_relaxation_time_1e10_W_per_m_K2_s": {"300 K": 23, "600 K": 59, "900 K": 86}, "doping_at_that_power_factor_per_cm3": {"300 K": 3e+20, "600 K": 6e+20, "900 K": 8e+20}, "seebeck_coefficient_at_that_power_factor_microvolt_per_K": {"300 K": 117, "600 K": 148, "900 K": 166}, "gap_of_these_bands_eV": 1.49}, "ground_state": {"method": "r²SCAN", "program": "dft", "energy_above_hull_meV_per_atom": 17, "magnetic_order": "none"}, "notes_on_the_results": {"notes": ["The bands are r²SCAN's, corrected by a fit to HSE06's own levels at 63 k-points. Near the edges the fit misses a point that is left out of it by about 6 meV, on average.", "The bands have a gap of 1.49 eV, against a gap of 0.96 eV in r²SCAN with spin–orbit coupling.", "Within 0.3 eV of their top, the valence bands have maxima at the zone-boundary point k = (0.5, 0.5, 0) (one valley, shared by 2 bands) and at a point near k = (0.27, 0.31, −0.37) (4 valleys, 0.01 eV lower). Here k is in the reciprocal axes of the conventional cell. Valleys with a barrier of under 15 meV between them count as one.", "The undoped values hang on the gap, and the coefficient above all on the assumption that electrons and holes have the same relaxation time. At 900 K they hold only for a perfect crystal, since a real one's defects can outnumber so few carriers. At 300 and 600 K the gap is too wide for the sums to give them.", "The remaining notes are on the crystal's structure and ground state.", "The crystal lies 17 meV per atom above another structure of this formula, a measured one (COD 1534314) in space group P-1.", "At its size, the gap in r²SCAN is typically 20 to 40% too narrow, by our tests, and can be under half the real one."]}, "run_times": {"this_property": ["r²SCAN+SOC single point with band energies, 8 runs (10 atoms, 120 k-points): from 7 s (bands at 16 k-points) to 24 s (bands at 131 k-points) on 16 vCPUs, summing to 2.1 min.", "Gaussian-process model of a hybrid's correction to the bands, 3 runs: 1 to 2 s each on 4 vCPUs (AMD EPYC), summing to 5 s.", "HSE06+SOC single point with band energies, 2 runs (10 atoms, 32 k-points, light settings): 52 s (bands at 20 k-points) and 74 s (bands at 27 k-points) on 16 vCPUs (AMD EPYC).", "BoltzTraP2, band interpolation and Boltzmann transport (10 atoms, 8 bands, 602 irreducible k-points): 8 s on 4 vCPUs (AMD EPYC).", "BoltzTraP2, band interpolation and search for valleys (10 atoms, 8 bands, 602 irreducible k-points): 6 s on 4 vCPUs (AMD EPYC).", "Together these used 68 vCPU-minutes."]}}